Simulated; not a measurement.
{"formula": "K3Nb(O2)4", "space_group": "I-42m", "property": "effective masses", "method": {"name": "r²SCAN without spin–orbit coupling or phonons, as the bare bands' conductivity masses, averaged over each edge's carriers at 300 K", "program": "The DFT code and BoltzTraP2 26.3.1"}, "notes": ["A carrier's mass is the harmonic mean over directions.", "The distance to the next band is the least at one k-point, among the states within 0.1 eV of the edge.", "Coordinates of k are in the reciprocal axes of the conventional cell.", "The remaining notes are on the crystal's structure and ground state.", "In a wide-gap oxide of Ti, V, Nb, Ta, Mo or W, the gap in r²SCAN is typically 0 to 15% below the measured edge of absorption, by our tests."], "caution": "Some of these results are doubtful; see the notes after them.", "values": {"electron_mass_mₑ": 3.3, "electron_masses_by_direction_mₑ": {"in the ab plane": 2.7, "along c": 5.5}, "electron_density_of_states_mass_mₑ": 3.0, "effective_density_of_conduction_states_at_300_K_per_cm3": 1.3e+20, "conduction_bottom_at": "zone-boundary point k = (0, 0, 1)", "distance_to_the_next_conduction_band_eV": 0.72, "hole_mass_mₑ": 5.3, "hole_masses_by_direction_mₑ": {"in the ab plane": 4.1, "along c": 14}, "hole_density_of_states_mass_mₑ": 7.5, "effective_density_of_valence_states_at_300_K_per_cm3": 5.2e+20, "valence_top_at": "zone-boundary point k = (0.5, 0.5, 0)", "distance_to_the_next_valence_band_eV": 0.1}, "structure": {"cell": {"a": 6.814, "c": 7.749}, "sites": [["K", "2a", 0, 0, 0], ["K", "4d", 0, 0.5, 0.25], ["Nb", "2b", 0, 0, 0.5], ["O", "8i", 0.1402, 0.1402, 0.309], ["O", "8i", 0.2127, 0.2127, 0.478]], "relaxed_in": "r²SCAN", "starting_structure": "a calculated one from the Materials Project"}, "ground_state": {"method": "r²SCAN", "program": "dft", "energy_above_hull_meV_per_atom": 95, "magnetic_order": "none"}, "notes_on_the_results": {"on_the_method": {"known_error": "We have no test on bands as narrow as its electrons' and holes', whose masses depend strongly on the functional, and whose real carriers often hop as small polarons."}}, "run_times": {"this_property": ["r²SCAN single point with band energies (12 atoms, 75 k-points, bands at 40 k-points): 17 s on 4 vCPUs (AMD EPYC).", "r²SCAN single point with band energies, 3 runs (12 atoms, 75 k-points): from 12 s (bands at 179 k-points) to 20 s (bands at 320 k-points) on 16 vCPUs (AMD EPYC), summing to 49 s.", "BoltzTraP2, band interpolation and Boltzmann transport (12 atoms, 5 bands, 179 irreducible k-points): 5 s on 4 vCPUs (AMD EPYC).", "Together these used 15 vCPU-minutes."]}}